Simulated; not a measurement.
{"formula": "Si(PO4)(OH)", "space_group": "C2/c", "property": "infrared spectrum", "method": {"name": "r²SCAN, from the harmonic vibrations at Γ and the Born charges", "program": "dft", "known_error": "In our tests of r²SCAN on 200 measured infrared and Raman lines of 41 crystals, half of the frequencies were within 1.6% and nine in ten within 7%, soft ones worst, but no intensity was compared with a measurement."}, "notes": ["By symmetry, the optical modes are 9Ag + 12Bg, seen in Raman spectra alone; and 11Au + 13Bu, seen in infrared spectra alone.", "Only a few kinds of bond are examined in naming a mode's motion, so it may also stretch others.", "The lines are at their harmonic, transverse frequencies. Stability away from Γ wasn't calculated. Intensities are areas, averaged over directions and for a mole of the formula as it's written. A relative one has the largest as 100, and is null where symmetry forbids the line. Brackets give the direction of the field that is absorbed. Only the main shares of the kinetic energy are given.", "Harmonic stretches of bonds to H lie several per cent above the real ones.", "The remaining notes are on the crystal's structure and ground state.", "The gap in r²SCAN is typically 20 to 30% too narrow, by our tests."], "caution": "Some of these results are doubtful; see the notes after them.", "values": {"infrared_active_lines": 24, "strongest_line_cm-1": 1120, "its_intensity_km_per_mol": 1090, "total_intensity_km_per_mol": 7440, "highest_polar_longitudinal_frequency_cm-1": 3656, "lines": [{"frequency_cm-1": 92, "symmetry": "Bu (⊥ b)", "relative_intensity": 18, "raman_active": false, "kinetic_energy": "H 87%", "motion": "turns OH groups"}, {"frequency_cm-1": 103, "symmetry": "Bg", "relative_intensity": null, "raman_active": true, "kinetic_energy": "O 72%, H 20%"}, {"frequency_cm-1": 161, "symmetry": "Bg", "relative_intensity": null, "raman_active": true, "kinetic_energy": "O 83%"}, {"frequency_cm-1": 207, "symmetry": "Ag", "relative_intensity": null, "raman_active": true, "kinetic_energy": "O 95%", "motion": "turns PO₄ groups"}, {"frequency_cm-1": 234, "symmetry": "Au (∥ b)", "relative_intensity": 0, "raman_active": false, "kinetic_energy": "O 88%", "motion": "turns PO₄ groups"}, {"frequency_cm-1": 243, "symmetry": "Bg", "relative_intensity": null, "raman_active": true, "kinetic_energy": "H 49%, O 42%"}, {"frequency_cm-1": 248, "symmetry": "Bu (⊥ b)", "relative_intensity": 2, "raman_active": false, "kinetic_energy": "O 66%, Si 28%", "motion": "turns PO₄ groups"}, {"frequency_cm-1": 283, "symmetry": "Bg", "relative_intensity": null, "raman_active": true, "kinetic_energy": "O 79%, P 18%"}, {"frequency_cm-1": 331, "symmetry": "Bu (⊥ b)", "relative_intensity": 1, "raman_active": false, "kinetic_energy": "O 95%", "motion": "turns PO₄ groups"}, {"frequency_cm-1": 355, "symmetry": "Au (∥ b)", "relative_intensity": 3, "raman_active": false, "kinetic_energy": "O 77%, Si 20%"}, {"frequency_cm-1": 356, "symmetry": "Ag", "relative_intensity": null, "raman_active": true, "kinetic_energy": "O 78%, P 22%", "motion": "shifts PO₄ groups"}, {"frequency_cm-1": 360, "symmetry": "Bu (⊥ b)", "relative_intensity": 23, "raman_active": false, "kinetic_energy": "Si 57%, O 31%"}, {"frequency_cm-1": 415, "symmetry": "Au (∥ b)", "relative_intensity": 3, "raman_active": false, "kinetic_energy": "O 60%, Si 27%"}, {"frequency_cm-1": 423, "symmetry": "Ag", "relative_intensity": null, "raman_active": true, "kinetic_energy": "O 97%"}, {"frequency_cm-1": 425, "symmetry": "Bu (⊥ b)", "relative_intensity": 46, "raman_active": false, "kinetic_energy": "O 49%, Si 43%"}, {"frequency_cm-1": 427, "symmetry": "Bg", "relative_intensity": null, "raman_active": true, "kinetic_energy": "O 73%, P 17%"}, {"frequency_cm-1": 442, "symmetry": "Bu (⊥ b)", "relative_intensity": 72, "raman_active": false, "kinetic_energy": "O 66%, Si 23%"}, {"frequency_cm-1": 454, "symmetry": "Au (∥ b)", "relative_intensity": 19, "raman_active": false, "kinetic_energy": "O 59%, Si 41%"}, {"frequency_cm-1": 454, "symmetry": "Ag", "relative_intensity": null, "raman_active": true, "kinetic_energy": "O 89%", "motion": "bends PO₄ groups"}, {"frequency_cm-1": 462, "symmetry": "Bg", "relative_intensity": null, "raman_active": true, "kinetic_energy": "O 81%"}, {"frequency_cm-1": 494, "symmetry": "Bu (⊥ b)", "relative_intensity": 15, "raman_active": false, "kinetic_energy": "O 80%"}, {"frequency_cm-1": 559, "symmetry": "Au (∥ b)", "relative_intensity": 9, "raman_active": false, "kinetic_energy": "O 87%", "motion": "bends PO₄ groups"}, {"frequency_cm-1": 559, "symmetry": "Ag", "relative_intensity": null, "raman_active": true, "kinetic_energy": "O 97%", "motion": "bends PO₄ groups"}, {"frequency_cm-1": 581, "symmetry": "Bg", "relative_intensity": null, "raman_active": true, "kinetic_energy": "O 72%, P 24%", "motion": "bends PO₄ groups"}, {"frequency_cm-1": 597, "symmetry": "Bg", "relative_intensity": null, "raman_active": true, "kinetic_energy": "O 93%", "motion": "stretches Si–O"}, {"frequency_cm-1": 622, "symmetry": "Bu (⊥ b)", "relative_intensity": 23, "raman_active": false, "kinetic_energy": "Si 47%, O 28%, P 25%", "motion": "stretches Si–O"}, {"frequency_cm-1": 622, "symmetry": "Au (∥ b)", "relative_intensity": 8, "raman_active": false, "kinetic_energy": "Si 66%, O 33%"}, {"frequency_cm-1": 650, "symmetry": "Bu (⊥ b)", "relative_intensity": 23, "raman_active": false, "kinetic_energy": "O 85%", "motion": "shifts OH groups"}, {"frequency_cm-1": 650, "symmetry": "Ag", "relative_intensity": null, "raman_active": true, "kinetic_energy": "O 76%, P 24%", "motion": "bends PO₄ groups"}, {"frequency_cm-1": 669, "symmetry": "Bg", "relative_intensity": null, "raman_active": true, "kinetic_energy": "O 63%, P 36%", "motion": "bends PO₄ groups"}, {"frequency_cm-1": 682, "symmetry": "Au (∥ b)", "relative_intensity": 40, "raman_active": false, "kinetic_energy": "Si 59%, O 36%", "motion": "stretches Si–O"}, {"frequency_cm-1": 721, "symmetry": "Bu (⊥ b)", "relative_intensity": 4, "raman_active": false, "kinetic_energy": "Si 38%, O 35%, P 25%", "motion": "stretches Si–O"}, {"frequency_cm-1": 729, "symmetry": "Au (∥ b)", "relative_intensity": 6, "raman_active": false, "kinetic_energy": "O 40%, Si 38%, P 22%", "motion": "stretches Si–O"}, {"frequency_cm-1": 1036, "symmetry": "Bg", "relative_intensity": null, "raman_active": true, "kinetic_energy": "O 64%, P 35%", "motion": "stretches P–O antisymmetrically"}, {"frequency_cm-1": 1070, "symmetry": "Ag", "relative_intensity": null, "raman_active": true, "kinetic_energy": "O 63%, P 37%", "motion": "stretches P–O antisymmetrically"}, {"frequency_cm-1": 1073, "symmetry": "Bu (⊥ b)", "relative_intensity": 92, "raman_active": false, "kinetic_energy": "O 64%, P 28%", "motion": "stretches P–O antisymmetrically"}, {"frequency_cm-1": 1102, "symmetry": "Bu (⊥ b)", "relative_intensity": 95, "raman_active": false, "kinetic_energy": "O 63%, P 35%", "motion": "stretches P–O antisymmetrically"}, {"frequency_cm-1": 1116, "symmetry": "Au (∥ b)", "relative_intensity": 1, "raman_active": false, "kinetic_energy": "O 90%", "motion": "stretches P–O"}, {"frequency_cm-1": 1116, "symmetry": "Ag", "relative_intensity": null, "raman_active": true, "kinetic_energy": "O 99%", "motion": "stretches P–O symmetrically"}, {"frequency_cm-1": 1120, "symmetry": "Au (∥ b)", "relative_intensity": 100, "raman_active": false, "kinetic_energy": "O 68%, P 31%", "motion": "stretches P–O antisymmetrically"}, {"frequency_cm-1": 1164, "symmetry": "Bg", "relative_intensity": null, "raman_active": true, "kinetic_energy": "O 55%, P 26%, H 19%", "motion": "stretches P–O antisymmetrically"}, {"frequency_cm-1": 1280, "symmetry": "Bg", "relative_intensity": null, "raman_active": true, "kinetic_energy": "H 73%, O 21%", "motion": "turns OH groups"}, {"frequency_cm-1": 1295, "symmetry": "Bu (⊥ b)", "relative_intensity": 13, "raman_active": false, "kinetic_energy": "H 82%", "motion": "turns OH groups"}, {"frequency_cm-1": 3625, "symmetry": "Ag", "relative_intensity": null, "raman_active": true, "kinetic_energy": "H 94%", "motion": "stretches O–H"}, {"frequency_cm-1": 3630, "symmetry": "Au (∥ b)", "relative_intensity": 66, "raman_active": false, "kinetic_energy": "H 94%", "motion": "stretches O–H"}]}, "structure": {"cell": {"a": 6.854, "b": 6.91, "c": 6.86, "beta": 119.65}, "sites": [["H", "4e", 0, 0.5248, 0.25], ["Si", "4c", 0.25, 0.25, 0], ["P", "4e", 0, 0.12, 0.25], ["O", "4e", 0, 0.6655, 0.25], ["O", "8f", 0.1022, 0.2566, 0.1504], ["O", "8f", 0.1793, 0.0089, 0.9317]], "relaxed_in": "r²SCAN", "starting_structure": "a calculated one from the Materials Project"}, "ground_state": {"method": "r²SCAN", "program": "dft", "energy_above_hull_meV_per_atom": 16, "magnetic_order": "none"}, "notes_on_the_results": {"notes": ["The second strongest line, at 1102 cm⁻¹, is 95% as strong as the strongest, so a small error could make them change places.", "The Born charges, as means over directions and each element's atoms, are 0.61 for H, 4.17 for Si, 3.73 for P and −1.70 for O. A line's dipole needn't follow from the mean Born charges, since their principal values run from −2.85 to −1.06 for O.", "The polar mode at 92 cm⁻¹ is so soft that a small error in the forces would move it far.", "The remaining notes are on the crystal's structure and ground state.", "The crystal's relaxation began in space group P2_1/c with 32 atoms in the primitive cell, and ended within 0.03 Å of the higher symmetry of space group C2/c."]}, "run_times": {"this_property": ["r²SCAN DFPT Γ-point phonons, permittivity and Born charges with their ground state (16 atoms, 64 k-points, further k-points of its own for the field's response): 21 s on 16 vCPUs (Intel Xeon)."]}}